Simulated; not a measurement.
{"property": "capture of carriers at a defect's level", "host": "β-Ga₂O₃", "formula": "Ga2O3", "space_group": "C2/m", "defect": "Mg on a site of Ga next to an interstitial H", "symbol": "Mg_Ga–H_i", "level": "(+1/0)", "lies_on": "site 2 of Ga's 2 kinds (6 O at a mean 2.00 Å in the crystal)", "series": ["Capture at the levels of Mg_Ga–H_i in β-Ga₂O₃", "Capture at the (+1/0) level of Mg_Ga in β-Ga₂O₃, alone and with a neighbouring defect", "Capture at the (+1/0) level of H_i in β-Ga₂O₃, alone and with a neighbouring defect"], "method": "Every value is calculated by DFT, and not measured, in our plane-wave PAW DFT code. Each is under its method's name: the screened hybrid HSE06; DD-r²SCAN, which is r²SCAN with a share of 1/ε∞ = 0.265 of unscreened exact exchange; the middle-range hybrid HISS; or plain r²SCAN, whose gap is too narrow. The cell has 170 sites, on r²SCAN's lattice, with one mean-value k-point and smooth cutoffs centred on 510 eV (HSE06 and HISS) and 540 eV (DD-r²SCAN and r²SCAN). Each charge's start came from a search of many sites, shapes and spins in r²SCAN and HSE06, on an earlier build. HSE06 relaxed those starts. To find two states that a downhill path joins, one charge's structure is then given the other charge and relaxed. Each method relaxed both states at those spins, and followed each along the line through the minima, with closed shells kept unpolarised. Lower electronic states were searched for at both minima's structures, and not at the other points. The points take a looser SCF tolerance than the default, which moved a test's energy by under 0.2 meV. Where the carrier leaves its orbital on the defect, the difference of the two curves is extended as a straight line. Levels have Kumagai and Oba's correction (Phys. Rev. B 89, 195205), and count from that method's own band edges. The ions beyond the cell are added, as a second vibration that a point charge displaces, to the relaxation energies, Huang–Rhys factors, light, barriers and cross-sections. Cross-sections follow Alkauskas, Yan and Van de Walle (Phys. Rev. B 90, 075202), on each method's anharmonic curves. All take HSE06's electron–phonon coupling with the bands within 26 meV of the edge, uncorrected for the cell's charge, and a point charge's Sommerfeld factor at HSE06's harmonic mean mass. That analysis is by our own code. There is no spin–orbit coupling, dispersion term, vibrational entropy or narrowing of the gap by vibrations.", "lab_check": {"result": "This kind missed most of the marks that were set before it was compared with measurements. Only its levels passed. The figures are HSE06's, mostly for Si, Ge and GaN, and no gate oxide or silicon nitride was checked.", "levels": "Passed in HSE06 and DD-r²SCAN, and missed in the other two. 55 of 57 were found, and missed by 0.13 eV on average (10% of the gap), and by up to 0.67. DD-r²SCAN's missed by 0.13, HISS's by 0.18 and r²SCAN's by 0.28. Differences within a host missed by 0.14 eV, which is 90% of their mean size, though those over 0.2 eV had the right sign in 93% of pairs. The only three in oxides (Ga₂O₃ and ZnO) were all about 0.4 eV too shallow (34 to 71% of their depth). HSE06's gaps of GaN and AlN are 8% too narrow, and the other hybrids' 5 to 16% too wide. Oxides' gaps may be further off.", "relaxation_energies": "Missed. 20 were too large by 0.17 eV on average (53% of the measured mean), as an offset and not a factor, and the other hybrids' were larger still. In GaN about 0.07 eV of that comes from how the measured ones are defined. Changes within a host were good to 28%, and those over 0.1 eV had the right sign in 96% of pairs. Ten phonon energies were 37% too low, largely as they leave out the ions beyond the cell.", "light": "Missed. All 16 energies were too low, by 0.45 eV on average (17%; DD-r²SCAN's missed by 12% and HISS's by 11%) and by up to 1.3 in ZnO, though changes over 0.2 eV within a host all had the right sign. Ten widths in GaN were within 11% on average, but their order was unreliable.", "cross_sections": "Missed badly. 30 of 44 got a value. The 16 that release under three times their relaxation energy were off by a median factor of 10, and by up to 10⁵. The other 14 were off by a median factor of about 6,000, and by up to 10¹⁰ or more, nearly all too low, as were all 7 at attractive centres.", "barriers": "Missed. The cross-sections' own had a value for only 11, which missed by 0.02 eV on average, or as much as their size. Of the 16 classical barriers on the curves, 8 were under 0.1 eV, and the rest were 0.12 to 2.3 eV. So a high barrier or a small cross-section here doesn't show that the real capture is slow."}, "known_error": "A random sample, of 69 levels of 25 defects, was repeated in HSE06 in a cell about twice as large, at one k-point. In gaps over 2 eV the levels moved by 0.3% of the gap on average, the relaxation energies by 1.5% of their mean and the barriers by 5% of theirs. In narrower gaps those were 1.3%, 7% and 27%, the last mostly in a few cases. Cross-sections typically moved under twofold, but at worst by over 10⁵ (in Ge). By the later, fuller set of those repeats, about one in nine distances between the minima, and one in seven Huang–Rhys factors, moved by 10% or more. Searching 26 crossings in all coordinates changed their barriers by about 20% of their mean, and lowered 5 by over 0.1 eV. In a small cell, VASP's HSE06 repeated 172 sums of the two relaxation energies to 0.3% of their mean in the wider gaps, and to 0.5% in the narrower. In one more it ended in another electronic state, and was 55% higher. A barrier that rests on an extended curve is rough. Searching 61 defects again, with three times the random moves, found a lower state at 7 of their 183 stable charges (4%).", "definitions": "Q is the mass-weighted distance along the straight line from the higher charge's minimum (x = 0) to the lower's (x = 1). A charge's relaxation energy is its energy at the other's structure above its own minimum. Its phonon energy is from the cell's curvature along Q about that minimum, and its Huang–Rhys factor counts the phonons in its relaxation. A barrier on the curves is the least classical energy at which the two states meet, with the carrier at its band's edge. Tunnelling or a crossing off the line can make a real activation energy far lower, and a repulsive centre's field adds to it. Marcus's is (released − λ)²/4λ, for the mean relaxation energy λ, where the two are within twofold. A capture is inverted if it releases more than the final charge's relaxation energy. Light's energies are vertical ones, between the level and that band's edge. They're given where they lie in the gap and both charges keep the carrier on the defect, and don't show that it glows. A width is at half height, for a Gaussian. It takes one vibration along the line for all those in the cell, and so is narrower than they would give wherever soft and stiff ones both take part. A cross-section is for direct capture by many phonons alone, into one final structure, and is the coefficient over √(3kT/m), with the density-of-states mass. It leaves out capture through excited or hydrogen-like states, other vibrations, Auger capture and light, so a real one can be far larger. The carrier is taken to be in its band, though many oxides trap holes by themselves. A host's atom between the sites, with an empty site beside it, has sometimes just swung aside by about 1 Å, with its bonds whole. A small v is a vacancy.", "notes_with_values_in_HSE06_unless_they_name_another_method": ["In this host HSE06 traps a hole with no defect, about 0.24 eV from its band's edge. So a defect binds one only by as much as its level is deeper than that.", "Some of these results are doubtful; see the notes after them."], "band_gap_eV": {"HSE06": 4.21, "DD-r²SCAN": 5.54, "HISS": 5.39, "r²SCAN": 3.02}, "level_above_valence_band_eV": {"HSE06": 0.5, "DD-r²SCAN": 1.3, "HISS": 1.13, "r²SCAN": -0.08}, "distance_between_the_minima_u½Å": {"HSE06": 2.69, "DD-r²SCAN": 2.82, "HISS": 2.9, "r²SCAN": 0.78}, "longest_move_of_an_atom_Å": {"HSE06": 0.21, "DD-r²SCAN": 0.22, "HISS": 0.22, "r²SCAN": 0.04}, "part_of_each_relaxation_energy_from_ions_beyond_the_cell_eV": 0.3, "states": [{"charge": 1, "net_spin_μB": 1, "structure_in_HSE06": "One H lies between the sites, with 1 O at 0.97 Å. One Mg lies on a 6-fold site of Ga, with 6 O at 1.97 to 2.18 Å. Those two atoms are 2.80 Å apart.", "relaxation_is_a_rough_one_from_an_extended_curve_in": "HSE06 and r²SCAN", "relaxation_energy_eV": {"HSE06": 0.95, "DD-r²SCAN": 1.25, "HISS": 1.38, "r²SCAN": 0.36}, "phonon_energy_meV": {"HSE06": 30, "DD-r²SCAN": 32, "HISS": 32, "r²SCAN": 26}, "Huang_Rhys_factor": {"HSE06": 25.0, "DD-r²SCAN": 34.0, "HISS": 37.0, "r²SCAN": 6.1}}, {"charge": 0, "net_spin_μB": 0, "structure_in_HSE06": "One H lies between the sites, with 1 O at 0.97 Å. One Mg lies on a 6-fold site of Ga, with 6 O at 1.98 to 2.21 Å. Those two atoms are 2.85 Å apart.", "relaxation_energy_eV": {"HSE06": 1.35, "DD-r²SCAN": 1.49, "HISS": 1.56, "r²SCAN": 0.41}, "phonon_energy_meV": {"HSE06": 37, "DD-r²SCAN": 38, "HISS": 38, "r²SCAN": 39}, "Huang_Rhys_factor": {"HSE06": 32.0, "DD-r²SCAN": 35.0, "HISS": 37.0, "r²SCAN": 6.5}}], "electron_capture": {"reaction": "Mg_Ga–H_i(+1) + e⁻ → Mg_Ga–H_i(0)", "centre": "attractive", "energy_released_eV": {"HSE06": 3.71, "DD-r²SCAN": 4.24, "HISS": 4.26, "r²SCAN": 3.1}, "barrier_rests_on_an_extended_curve_in": "r²SCAN", "barrier_on_the_curves_eV": {"r²SCAN": "2.5 to over 2.5, by where the extension begins"}, "Marcus's_barrier_eV": {"HSE06": 1.42, "DD-r²SCAN": 1.5, "HISS": 1.33, "r²SCAN": "over 2.5"}, "emitted_light_eV": {"HSE06": 2.35, "DD-r²SCAN": 2.75, "HISS": 2.7, "r²SCAN": 2.7}, "its_width_at_0_K_eV": {"HSE06": 0.58, "DD-r²SCAN": 0.6, "HISS": 0.6, "r²SCAN": 0.41}, "absorbed_light_that_frees_the_carrier_eV": {"DD-r²SCAN": 5.5}, "doubts_on_the_cross_section": "The coupling along the line is very weak, as it is where symmetry forbids it, so other vibrations, or a band just past the edge, may carry the capture. An attractive centre often captures much faster through its hydrogen-like states.", "direct_multiphonon_cross_section_at_300_K_cm²": {"HSE06": "under 1e-24", "DD-r²SCAN": "under 1e-24", "HISS": "under 1e-24"}, "in_HSE06": {"coupling_eV_per_u½Å": 0.0007, "coupling_taken_at": "Mg_Ga–H_i(+1)", "Sommerfeld_factor_at_300_K": 7.7}}, "hole_capture": {"reaction": "Mg_Ga–H_i(0) + h⁺ → Mg_Ga–H_i(+1)", "centre": "neutral", "energy_released_eV": {"HSE06": 0.5, "DD-r²SCAN": 1.3, "HISS": 1.13, "r²SCAN": -0.08}, "barrier_rests_on_an_extended_curve_in": "HSE06, DD-r²SCAN and r²SCAN", "barrier_on_the_curves_eV": {"HSE06": 0.07, "DD-r²SCAN": 0.0, "HISS": 0.01}, "Marcus's_barrier_eV": {"HSE06": 0.09, "DD-r²SCAN": 0.0, "HISS": 0.02, "r²SCAN": 0.14}, "absorbed_light_that_frees_the_carrier_eV": {"HSE06": 1.85, "DD-r²SCAN": 2.79, "HISS": 2.69, "r²SCAN": 0.33}, "doubts_on_the_cross_section": "A value over 1.1e-14 cm² passes what s-wave scattering allows at 300 K, so it only shows that the capture is very fast.", "direct_multiphonon_cross_section_at_300_K_cm²": {"HSE06": 4.5e-15, "DD-r²SCAN": 5.1e-14, "HISS": 3.2e-14, "r²SCAN": 2.2e-17}, "its_range_among_the_hybrids_in_decades": 1.1, "in_HSE06": {"coupling_eV_per_u½Å": 0.039, "coupling_taken_at": "Mg_Ga–H_i(+1)", "Sommerfeld_factor_at_300_K": 1.0, "coefficient_at_300_K_cm³_per_s": 2.7e-08, "cross_section_cm²": {"150 K": 3.5e-15, "450 K": 5.6e-15}, "its_activation_energy_near_300_K_eV": 0.01}}, "agreement_between_methods": {"the_level_lies": {"in the gap's lower half": "HSE06, DD-r²SCAN and HISS", "outside the gap": "r²SCAN"}, "the_lower_barrier_on_the_curves_is": {"the hole's": "HSE06, DD-r²SCAN and HISS"}, "the_electron's_capture_is": {"inverted": "HSE06, DD-r²SCAN, HISS and r²SCAN"}, "the_hole's_capture_is": {"not inverted": "HSE06, HISS and r²SCAN", "inverted": "DD-r²SCAN"}, "range_of_λ_among_the_hybrids_as_percent_of_its_mean": 24}, "atoms_in_HSE06": {"orbital_that_takes_the_carrier": "By Löwdin's projections at x = 0.5 and one k-point, which can make like atoms differ, it has 69% on O7 (mostly p), and 3% on the half of the atoms that is furthest from the defect.", "bonds_and_near_distances_that_change_most_Å_from_+1_to_0": ["O7–Ga4 2.108 → 1.900", "Ga4–O12 1.980 → 2.120", "O7–Mg1 2.129 → 2.009", "Ga5–O7 1.916 → 1.799", "O5–Mg1 2.048 → 2.133", "O10–Ga6 2.140 → 2.061"], "columns": "atom | place at x = 0, in Å from the defect's middle | move to x = 1, in Å | moments at x = 0 and 1, in μB | Bader charges likewise", "nearest_atoms": ["H1 | 0.68 0.92 -0.81 | 0.00 0.04 -0.04 | 0.00 0.00 | 0.60 0.60", "Mg1 | -0.68 -0.92 0.81 | 0.02 -0.08 -0.08 | 0.01 0.00 | 1.76 1.76", "O1 | -0.24 0.67 -0.62 | 0.01 0.02 -0.01 | 0.00 0.00 | -1.33 -1.33", "O2 | 2.06 2.02 -1.64 | 0.01 0.01 0.00 | 0.00 0.00 | -1.35 -1.35", "O3 | -2.57 -0.95 0.28 | -0.02 0.02 0.03 | 0.03 0.00 | -1.38 -1.39", "O4 | 1.27 -0.95 1.38 | 0.01 0.02 0.03 | 0.01 0.00 | -1.40 -1.40", "O5 | -0.82 0.66 2.10 | 0.00 -0.02 -0.02 | 0.00 0.00 | -1.40 -1.39", "O6 | -0.82 -2.55 2.11 | 0.01 0.01 0.03 | 0.00 0.00 | -1.39 -1.39", "O7 | -0.37 -2.52 -0.56 | 0.10 -0.02 0.06 | 0.82 0.00 | -0.82 -1.40", "Ga1 | -0.88 0.57 -2.41 | -0.01 -0.01 -0.01 | 0.00 0.00 | 1.98 1.98", "Ga2 | -0.71 2.17 0.80 | 0.00 -0.02 -0.01 | 0.00 0.00 | 2.05 2.05", "Ga3 | 2.64 2.11 0.12 | 0.00 0.00 0.00 | 0.00 0.00 | 1.97 1.96", "O8 | 2.08 -0.96 -1.67 | 0.04 0.02 -0.01 | 0.01 0.00 | -1.34 -1.34", "O9 | 1.23 2.09 1.35 | 0.00 0.01 0.00 | 0.00 0.00 | -1.35 -1.35", "Ga4 | -0.69 -4.08 0.82 | 0.03 0.10 -0.14 | 0.01 0.00 | 2.05 2.05", "Ga5 | -0.83 -2.49 -2.42 | 0.06 -0.01 0.20 | 0.01 0.00 | 1.98 1.97", "O11 | 2.06 -3.97 -1.69 | 0.06 -0.03 -0.01 | 0.02 0.00 | -1.33 -1.34", "O12 | -0.83 -5.55 2.14 | 0.00 0.01 -0.04 | 0.00 0.00 | -1.35 -1.35", "Ga6 | 1.07 -5.54 2.82 | -0.01 0.02 -0.03 | 0.00 0.00 | 2.05 2.05"]}, "curves_in_HSE06": {"columns": "x | Q in u½Å | the cell's energy in eV above its own minimum, of Mg_Ga–H_i(+1) | of Mg_Ga–H_i(0). Brackets mark a point that the curve leaves out, as one charge's electrons are changing their state there or before it, and a dash one that wasn't obtained.", "points": ["-1.80 | -4.84 | 2.605 | 6.853", "-1.32 | -3.55 | 1.399 | 4.922", "-0.86 | -2.31 | 0.599 | 3.319", "-0.42 | -1.14 | 0.145 | 2.036", "0.00 | 0.00 | 0.000 | 1.057", "0.25 | 0.67 | 0.049 | 0.613", "0.50 | 1.34 | 0.190 | 0.281", "0.75 | 2.02 | 0.385 | 0.073", "1.00 | 2.69 | (0.550) | 0.000", "1.35 | 3.63 | (0.760) | 0.155", "1.68 | 4.53 | – | 0.619", "2.01 | 5.40 | – | 1.420", "2.34 | 6.28 | – | 2.623"]}, "host_crystal": {"primitive_cell_Å": ["0.0000 3.0398 0.0000", "-1.3888 0.0000 5.6410", "6.1283 -1.5199 0.0022"], "supercell_matrix": [[-2, -2, -1], [-4, 1, 0], [1, -1, -2]], "nearest_image_Å": 12.6, "means_over_directions_in_r²SCAN": {"optical_permittivity": 3.78, "static_permittivity": 11.0, "mean_longitudinal_optical_phonon_meV": 80}, "masses_of_one_band_and_valley_in_HSE06": {"electron": {"density_of_states": 0.27, "harmonic_mean": 0.27}, "hole": {"density_of_states": 3.7, "harmonic_mean": 3.6}}}, "notes_on_the_results": {"notes_with_values_in_HSE06_unless_they_name_another_method": ["In DD-r²SCAN the carrier changes its orbital on the defect between the minima. The curves keep to one orbital, so barriers beyond that change are less sure.", "In r²SCAN the level lies outside the gap, so one of the two charges would give up its carrier to a band."]}, "run_times": ["HSE06 relaxation and search for lower electronic states in our DFT code, 3 runs (171 atoms): 26 to 29 s each on one H100.", "HSE06 in our DFT code: both charges' relaxations, the points of both curves, and the searches for lower electronic states (171 atoms): 193 s on one H100.", "HSE06 relaxation of the perfect supercell, and band edges in the primitive cell, in our DFT code (170 atoms): 19 s on one H200.", "HSE06 electron–phonon couplings with the band edges in our DFT code (171 atoms): 192 s on one H100.", "DD-r²SCAN in our DFT code: both charges' relaxations, the points of both curves, and the searches for lower electronic states (171 atoms): 294 s on one H100.", "DD-r²SCAN relaxation of the perfect supercell, and band edges in the primitive cell, in our DFT code (170 atoms): 17 s on one H200.", "HISS in our DFT code: both charges' relaxations, the points of both curves, and the searches for lower electronic states (171 atoms): 318 s on one H100.", "HISS relaxation of the perfect supercell, and band edges in the primitive cell, in our DFT code (170 atoms): 51 s on one H200.", "r²SCAN in our DFT code: both charges' relaxations, the points of both curves, and the searches for lower electronic states (171 atoms): 1,107 s on 32 vCPUs (AMD EPYC 9755).", "r²SCAN relaxation of the perfect supercell, and band edges in the primitive cell, in our DFT code (170 atoms): 20 s on 32 vCPUs (AMD EPYC)."]}